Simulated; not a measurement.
{"formula": "CoMn4O8", "space_group": "C2/m", "property": "relaxed structure and formation energy", "method": {"name": "r²SCAN+U (U = 2.3 eV on Co and 1.7 eV on Mn)", "program": "dft", "known_error": "On oxides and halides with a U in our tests, it missed measured formation enthalpies by 0.03 eV per atom and volumes by 1% on average. Its competing phases and elements may have used one too. Put on one zero, their energies agreed within 0.13 meV per atom in nine of ten, but about one magnetic run in fifty ended in another state."}, "notes": ["A learned potential took the relaxation's first steps, and DFT finished it. No distortion of lower symmetry was looked for, except any that an order of spins or orbitals brings, so the crystal may be unstable against one.", "The hull is built from a list of measured and predicted phases of these elements, in the same method. Most of those were relaxed by a learned potential and then loosely by DFT, which in a few left the potential's cell as it was.", "The energies of the metals with a U, and of O₂, F₂ and Cl₂, each have a shift that is fitted to measured formation enthalpies.", "A label such as Mn1 counts that element's sites, in the structure's order.", "The formation energy is relative to Co's fitted energy, Mn's fitted energy and O₂'s fitted energy.", "Our list of phases has no other structure of this formula, so none was compared.", "The relaxed crystal is itself among the listed phases, one from the Materials Project.", "r²SCAN+U can choose the wrong magnetic order, or give one to a crystal that really has none."], "caution": "Some of these results are doubtful; see the notes after them.", "structure": {"cell": {"a": 10.13, "b": 5.683, "c": 5.975, "beta": 121.63}, "sites": [["Co", "2a", 0, 0, 0], ["Mn", "2b", 0, 0.5, 0], ["Mn", "2c", 0, 0, 0.5], ["Mn", "4e", 0.25, 0.25, 0], ["O", "4i", 0.2249, 0, 0.1885], ["O", "4i", 0.2464, 0, 0.7859], ["O", "8j", 0.0279, 0.2451, 0.8066]], "relaxed_in": "r²SCAN+U (U = 2.3 eV on Co and 1.7 eV on Mn)", "before_relaxation": {"source": "a calculated one from the Alexandria database", "space_group": "C2/m", "cell": {"a": 10.268, "b": 5.789, "c": 6.044, "beta": 121.83}, "sites": [["Co", "2a", 0, 0, 0], ["Mn", "2b", 0, 0.5, 0], ["Mn", "2c", 0, 0, 0.5], ["Mn", "4e", 0.25, 0.25, 0], ["O", "4i", 0.2245, 0, 0.1891], ["O", "4i", 0.2473, 0, 0.7853], ["O", "8j", 0.0266, 0.2423, 0.8042]]}}, "values": {"formation_energy_eV_per_atom": -1.76, "energy_above_hull_meV_per_atom": 89, "band_gap_eV": 0.0, "states_at_fermi_level_per_eV_per_atom": 0.017, "unenhanced_sommerfeld_coefficient_mJ_per_K2_per_mol_of_atoms": 0.04, "density_g_per_cm3": 4.61, "volume_Å3_per_atom": 11.26, "magnetic_order": "ferromagnetic", "kind_of_order_is_decided_in_this_method": false, "net_moment_μB_per_formula_unit": 15.0, "dimensions_of_bonding": 3, "is_polar": false, "nearest_neighbours_Å": {"Mn–O": 1.9, "Co–O": 1.92}, "neighbours": {"Co": "6 O (4 at 1.92 and 2 at 1.94 Å) [CoO₆ octahedron, angles 81 to 99°]", "Mn1": "6 O (4 at 1.96 and 2 at 2.19 Å) [MnO₆ octahedron, uneven bonds, angles 82 to 98°]", "Mn2": "6 O (2 at 2.16 and 4 at 2.20 Å) [MnO₆ octahedron, angles 76 to 104°]", "Mn3": "6 O (2 at 1.90, 2 at 1.91 and 2 at 1.92 Å) [MnO₆ octahedron, angles 82 to 98°]", "O1": "2 Mn at 1.91 Å and 1 Co at 1.94 Å", "O2": "4 Mn (2 at 1.90, 1 at 2.16 and 1 at 2.19 Å, the nearest two 97° apart)", "O3": "3 Mn (1 at 1.92, 1 at 1.96 and 1 at 2.20 Å) and 1 Co at 1.92 Å"}, "shortest_distances_of_other_pairs_Å": {"Co–Mn": 2.84, "Mn–Mn": 2.84}, "lowest_mixture_of_other_formulas": [{"formula": "Mn5O8", "space_group": "C2/m", "share_of_atoms": 0.5, "formation_energy_eV_per_atom": -1.976, "structure_is_from": "the Materials Project"}, {"formula": "Co2Mn3O8", "space_group": "Pmn2_1", "share_of_atoms": 0.5, "formation_energy_eV_per_atom": -1.723, "structure_is_from": "the Materials Project"}], "energy_above_that_mixture_meV_per_atom": 89}, "notes_on_the_results": {"notes": ["The states at the Fermi level are averaged over about 0.1 eV. The mesh of k-points doesn't resolve so few, so they and the Sommerfeld coefficient are only rough.", "Through its 6 O, Co shares edges with 8 Mn. Through their 6 O, Mn1 and Mn2 each share edges with 2 Co and 4 Mn, and corners with 6 Mn (Mn–O–Mn 164 to 168°). Through its 6 O, Mn3 shares edges with 2 Co and 6 Mn.", "Occupations of the d shells' natural orbitals, out of 1 for each spin, with U = 2.3 eV on Co and 1.7 eV on Mn: Co, majority 1.00, 0.99 × 2, 0.36, 0.34 and minority 0.99 × 3, 0.33, 0.32; Mn1, majority 1.00, 0.99 × 2, 0.98, 0.56 and minority 0.21, 0.14, 0.07, 0.06, 0.05; Mn2, majority 1.00 × 2, 0.99, 0.96 × 2 and minority 0.09, 0.08, 0.03, 0.02 × 2; Mn3, majority 0.99 × 3, 0.52, 0.50 and minority 0.34, 0.31, 0.12, 0.11, 0.10.", "The electrons with a U may settle in several states, and this is the lowest that a search found in this cell.", "Any gap is under 0.05 eV, as the valence and conduction bands touch or nearly do. They are at most 0.03 eV apart.", "The crystal comes out as a metal with its U, which suits insulators: a U favours moments, and an order of charges or orbitals that would open a gap can be missed."]}, "run_times": {"relaxation_and_ground_state": ["The learned potential PET-OMat, first guess at the structure, which DFT may not use (13 atoms): 8 s on 4 vCPUs (Intel Xeon).", "r²SCAN+U single point, 30 runs (13 atoms, spin-polarised): from 10 s (48 k-points, light settings) to 42 s (4×4×4 k-mesh) on 4 vCPUs (AMD EPYC), summing to 11 min.", "r²SCAN+U single point, 36 runs (spin-polarised): from 9 s (13 atoms, 196 k-points, light settings) to 57 s (26 atoms, 98 k-points, light settings) on 16 vCPUs (AMD EPYC), summing to 18 min.", "r²SCAN+U search for the lowest filling of the orbitals, 5 runs (13 atoms, 16 k-points, spin-polarised, light settings): 9 s to 6.7 min each on 4 vCPUs (AMD EPYC), summing to 16 min.", "r²SCAN+U relaxation, 11 runs (spin-polarised): from 24 s (13 atoms, 5×5×5 k-mesh, 8 steps) to 2.3 min (26 atoms, 75 k-points, 10 steps) on 16 vCPUs (AMD EPYC), summing to 12 min.", "r²SCAN+U single point with band energies, 4 runs (13 atoms, 675 k-points, spin-polarised): from 25 s (bands at 21 k-points) to 57 s (bands at 400 k-points) on 16 vCPUs (AMD EPYC), summing to 2.4 min.", "Together these used 11 vCPU-hours."]}}